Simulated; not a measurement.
{"formula": "Mg30MnTiO32", "space_group": "P4/mmm", "property": "effective masses", "method": {"name": "r²SCAN+U without spin–orbit coupling or phonons, as the bare bands' conductivity masses, averaged over each edge's carriers at 300 K", "program": "The DFT code and BoltzTraP2 26.3.1"}, "notes": ["A carrier's mass is the harmonic mean over directions.", "The distance to the next band is the least at one k-point, among the states within 0.1 eV of the edge.", "The masses are averaged over magnetic domains.", "A density-of-states mass is that of one band with both spins which would hold as many carriers.", "The moments are held in their order, which a real crystal may have lost at 300 K. Another order, even of nearly the same energy, can halve or double a heavy mass.", "Values are capped at 50 mₑ. A heavier mass is only rough, and the interpolation's noise can make it far too light.", "The calculated cell is nearly 32 copies of a smaller one. That folds the bands, so the next band can be the same one, brought from another wavevector.", "These masses can depend strongly on the U, and with the same U two codes differed by a quarter in one of our tests. Real carriers in such a crystal may hop as small polarons, which are left out.", "The remaining notes are on the crystal's structure and ground state.", "In our tests on oxides, the gap in r²SCAN with a U missed measured ones by 0.5 eV on average, and was about as often too wide as too narrow.", "r²SCAN+U can choose the wrong magnetic order, or give one to a crystal that really has none."], "caution": "Some of these results are doubtful; see the notes after them.", "structure": {"cell": {"a": 8.447, "c": 8.448}, "sites": [["Mg", "1a", 0, 0, 0], ["Mg", "1c", 0.5, 0.5, 0], ["Mg", "2e", 0, 0.5, 0.5], ["Mg", "2f", 0, 0.5, 0], ["Mg", "4j", 0.2499, 0.2499, 0], ["Mg", "4k", 0.2496, 0.2496, 0.5], ["Mg", "8s", 0.251, 0, 0.2488], ["Mg", "8t", 0.249, 0.5, 0.2488], ["Mn", "1b", 0, 0, 0.5], ["Ti", "1d", 0.5, 0.5, 0.5], ["O", "2g", 0, 0, 0.2432], ["O", "2h", 0.5, 0.5, 0.2424], ["O", "4i", 0, 0.5, 0.2483], ["O", "4l", 0.2506, 0, 0], ["O", "4m", 0.2558, 0, 0.5], ["O", "4n", 0.2492, 0.5, 0], ["O", "4o", 0.2439, 0.5, 0.5], ["O", "8r", 0.2499, 0.2499, 0.2503]], "relaxed_in": "r²SCAN+U (U = 1.7 eV on Mn and 1.4 eV on Ti)", "starting_structure": "a calculated one from the Materials Project"}, "values": {"electron_mass_mₑ": 0.37, "electron_density_of_states_mass_mₑ": 0.26, "effective_density_of_conduction_states_at_300_K_per_cm3": 3.3e+18, "distance_to_the_next_conduction_band_of_its_spin_eV": 0.42, "distance_to_the_conduction_bottom_of_the_other_spin_eV": 0.04, "hole_mass_mₑ": "over 50", "hole_masses_by_direction_mₑ": {"in the ab plane": "over 50", "along c": "over 50"}, "hole_density_of_states_mass_mₑ": 18, "effective_density_of_valence_states_at_300_K_per_cm3": 1.9e+21, "distance_to_the_next_valence_band_of_its_spin_eV": 0.0, "distance_to_the_valence_top_of_the_other_spin_eV": 2.11}, "ground_state": {"method": "r²SCAN+U", "program": "dft", "energy_above_hull_meV_per_atom": 31, "magnetic_order": "ferrimagnetic", "kind_of_order_is_decided_in_this_method": false}, "notes_on_the_results": {"notes": ["Holes: 200 mₑ in the ab plane and 460 along c, with a harmonic mean of 250. Their density-of-states mass, that of one band with both spins which would hold as many carriers as all their valleys do, is 17.6 mₑ. At the edge's own wavevector, the next band of its spin lies 0.02 eV lower. Among the states within 0.1 eV of the edge, that vertical distance falls to zero. The other spin's edge lies about 2.11 eV lower.", "The remaining notes are on the crystal's structure and ground state.", "The lowest calculated mixture of competing phases rests on the fitted energy of Mn, with which that metal's compounds are usually off by 0.1 eV for each of its atoms, and seldom by over 0.3. Alloys and other metal-rich compounds of Mn are left out in r²SCAN+U, and one of them might lower the mixture.", "The magnetic order is undecided, since the lowest states are too close to rank with confidence."], "on_the_method": {"known_error": "We have no test on magnets or on bands as narrow as its holes', whose masses depend strongly on the functional and the U, and whose real carriers often hop as small polarons."}}, "run_times": {"this_property": ["r²SCAN+U single point with band energies, 8 runs (64 atoms, 96 k-points, spin-polarised): from 58 s (bands at 32 k-points) to 5.7 min (bands at 160 k-points) on 16 vCPUs, summing to 24 min.", "BoltzTraP2, band interpolation and Boltzmann transport (64 atoms, 4 bands, 256 irreducible k-points): 6 s on 4 vCPUs (AMD EPYC).", "Together these used 6.4 vCPU-hours."]}}